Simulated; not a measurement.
{"material": "amorphous SiO₂/largely crystalline HfO₂ with an oxide layer of Mg, at 10.9×10¹⁴ cations/cm²", "family": "thinner and thicker dipole layers between amorphous silica and largely crystalline hafnia", "design": {"dopant": "Mg", "codopant": null, "share": 50, "cations": 12}, "added_cations_1e14_per_cm2": {"Mg": 10.88}, "method": "Learned potentials made this structure. NEP89 quenched the two films, and PET-MAD relaxed them, and then, with every mass set to 25 u, melted the middle of the stack at 5000 K, held it at 3200 K for 4.5 ps, cooled it to 1400 K in 9 ps and then to 100 K, and relaxed it. r²SCAN at 500 eV (PAW, Γ point, dipole correction) then relaxed it for up to 12 steps, towards 0.12 eV/Å. Atoms tagged 0 stayed where the potentials put them, and those tagged 2 moved as one body. The undoped stacks' and crystalline oxides' values were calculated beforehand in the DFT code, with the same PAW files. A threshold shift is the vacuum step of a blank, which is the same stack with a layer of HfO₂, less this stack's. The blank's layer has as many cations as this one. What HSE06 adds to the blank is taken from a blank with eight. No cell was tested for whether bonds still join the silica to the hafnia.", "check_against_measurements": "At this dose the method failed its check. With La, Al and Y, mean shifts from the blank were 0.37 V off, where predicting no shift gives 0.29, though the three came out in the measured order. From the stack with no layer, which wasn't the check's zero, they were 0.20 V off. The measured values were interpolated or scaled from other doses, and the other elements and quantities are unchecked at this one. Measured with Mg alone, in other stacks: −0.2 V (Ritzenthaler et al., ICICDT 2015) and −0.5 V (Sato et al., VLSI Symposium 2008), both at unknown doses.", "limits": "There is no silicon channel, gate metal or fixed charge, and the layer was put at the interface by hand. The potentials have no explicit long-range electrostatics. PET-MAD's energies favour large dipoles more than r²SCAN's do, so it probably exaggerates differences between layers. The slab's free faces can set its gap. The melt's height is fixed by an assumed volume for each oxide, which the added thickness mostly repeats.", "note": "This is one small glass. Its step scatters from glass to glass by 0.6 to 1.2 V, depending on the layer, so only the mean of many is a prediction. A state's shares are as the DFT code divides it among the atoms, and another division would give other shares.", "zero_of_the_shifts": "The blank only adds HfO₂ to HfO₂, which should shift nothing, yet its vacuum step lies 0.41 ± 0.05 V from that of the stack with no layer, for an unknown cause. So the zero of these shifts is unsure by about that much, and those from the blank were mostly more negative than the measured ones.", "threshold_shift_of_all_cells_V": {"mean": -0.498, "standard_error": 0.091, "cells": 128, "mean_from_the_stack_with_no_layer": -0.088}, "r2SCAN": {"vacuum_step_hafnia_less_silica_eV": -1.482, "slab_gap_eV": 3.885, "highest_filled_state_shares": {"O": 0.94, "Si": 0.04, "Hf": 0.0, "Mg": 0.02}, "lowest_empty_state_shares": {"O": 0.4, "Si": 0.0, "Hf": 0.6, "Mg": 0.0}, "threshold_shift_V": -1.309, "largest_force_left_eV_per_angstrom": 0.11, "dopants": {"Mg": {"effective_coordination_number": 4.03, "oxygen_bond_angstrom": 2.009, "share_of_its_oxygens_on_Si": 0.71, "share_of_its_oxygens_on_Hf": 0.44}}, "Si_O_Si_bridges": 36, "oxygens_on_one_Si": 24, "O_O_bonds": 0}, "structure_from_the_learned_potentials": {"cell_angstrom": [10.5, 10.5, 29.0], "elements": "O O O O O O Si O O O O Si O Si O O O O O O Si Si O O O Si O O Si Si O O Si O O O Si Si O O O Si O Si O Si O O O O O Si Si Si O O Si Si O Si O Si O Si O O O Si O O O Si O Hf Hf O O Hf O Hf Hf O O Hf O O Hf O O O O O Hf Hf Hf O O O O O O Hf O Hf O O O Hf O Hf O Hf Hf Hf O O Hf O O O O O O Hf O O O O O O O O Hf O O O Hf Hf O O Hf Hf O O Mg Mg Mg O O O Mg Mg O O Mg O O Mg O O O Mg O Mg Mg Mg O Mg", "tags": "011100101001001010101011100101000010110010110100011001110010010011011101122211221122222221111111222122221222111221111121211112221121122121222111111111111111111111111111", "positions_angstrom": [[5.513, 0.102, 5.67], [9.77, 0.704, 9.987], [7.853, 8.032, 11.839], [6.43, 6.772, 10.223], [1.048, 9.253, 6.433], [4.401, 6.578, 8.558], [4.324, 3.404, 9.785], [0.268, 1.223, 5.628], [5.065, 0.181, 12.285], [9.171, 1.807, 7.615], [7.974, 6.078, 5.5], [6.652, 4.85, 15.91], [6.774, 4.021, 6.479], [9.333, 6.546, 8.242], [7.048, 2.126, 12.0], [2.059, 8.61, 8.747], [9.229, 7.406, 14.058], [5.366, 3.629, 8.56], [9.357, 9.867, 13.049], [2.837, 3.448, 9.12], [5.29, 7.623, 9.479], [8.251, 4.642, 6.279], [4.257, 4.668, 10.907], [7.016, 9.062, 14.027], [1.111, 1.811, 17.067], [6.03, 10.327, 8.684], [4.247, 4.987, 6.516], [6.475, 0.252, 10.142], [10.263, 1.562, 8.767], [2.536, 8.773, 10.338], [8.074, 7.434, 7.687], [4.642, 2.486, 6.261], [9.298, 1.867, 5.995], [9.106, 3.44, 5.557], [10.323, 1.672, 13.196], [2.879, 0.58, 6.169], [5.966, 1.189, 11.379], [4.308, 4.924, 12.599], [4.71, 0.629, 8.143], [7.489, 8.835, 5.574], [4.457, 6.52, 12.711], [4.408, 0.924, 6.553], [2.045, 7.512, 11.228], [2.04, 4.938, 14.681], [7.22, 0.104, 7.63], [0.974, 0.294, 16.555], [5.75, 8.758, 8.447], [9.016, 5.047, 7.668], [2.831, 7.26, 6.613], [1.696, 2.303, 11.312], [2.159, 10.133, 11.086], [1.318, 0.357, 6.549], [1.547, 7.996, 7.339], [1.462, 3.422, 10.13], [2.295, 9.868, 16.374], [1.287, 4.876, 10.707], [7.268, 7.373, 6.254], [4.265, 6.544, 6.936], [2.816, 4.524, 13.224], [5.257, 3.793, 6.948], [1.049, 0.831, 8.086], [7.908, 6.61, 11.004], [5.643, 7.14, 6.294], [7.098, 10.354, 6.018], [4.657, 2.098, 10.702], [4.225, 8.422, 10.449], [0.276, 7.023, 7.622], [9.55, 0.622, 14.114], [9.098, 6.606, 9.858], [0.237, 3.054, 9.18], [8.124, 0.929, 5.356], [8.422, 8.525, 13.306], [2.064, 9.958, 19.97], [0.448, 1.909, 23.213], [0.449, 7.164, 23.211], [5.701, 3.062, 23.634], [0.53, 4.583, 14.243], [5.607, 3.338, 18.201], [9.202, 8.314, 23.636], [9.2, 9.749, 22.107], [0.44, 0.884, 19.589], [9.181, 10.053, 19.976], [2.194, 8.311, 23.637], [7.448, 7.165, 23.216], [7.448, 0.66, 21.626], [3.948, 0.66, 21.624], [2.199, 4.498, 22.114], [5.699, 8.313, 23.644], [9.199, 5.871, 23.584], [2.132, 2.013, 19.529], [3.994, 2.087, 17.817], [2.447, 6.505, 14.86], [6.714, 10.399, 15.641], [4.243, 7.377, 15.698], [7.54, 1.028, 19.471], [0.293, 7.51, 18.346], [7.452, 3.386, 21.82], [3.949, 5.911, 21.629], [0.452, 5.902, 21.632], [5.73, 3.523, 16.12], [0.45, 3.377, 21.822], [3.948, 7.162, 23.216], [5.696, 0.622, 23.581], [2.198, 9.747, 22.106], [5.142, 0.892, 15.31], [0.449, 8.626, 21.813], [2.201, 5.869, 23.586], [5.7, 4.502, 22.11], [0.491, 4.425, 18.031], [3.918, 0.863, 19.491], [5.653, 6.077, 15.523], [5.698, 9.75, 22.112], [9.202, 4.5, 22.113], [7.278, 6.022, 19.427], [3.464, 7.266, 17.54], [9.118, 5.107, 19.818], [2.278, 3.377, 17.872], [5.938, 10.016, 20.017], [2.197, 3.059, 23.642], [7.308, 10.321, 17.717], [3.949, 3.385, 21.825], [9.414, 2.1, 19.606], [2.279, 7.216, 19.799], [3.858, 6.013, 19.466], [3.927, 4.64, 18.031], [9.198, 0.619, 23.58], [3.95, 8.633, 21.827], [0.448, 0.652, 21.628], [5.732, 4.676, 19.911], [5.654, 1.943, 19.732], [7.448, 5.912, 21.632], [0.331, 10.064, 17.914], [2.135, 8.652, 18.351], [9.199, 3.061, 23.639], [5.697, 5.871, 23.584], [3.856, 8.701, 14.119], [7.449, 1.916, 23.209], [0.581, 5.879, 19.469], [7.448, 8.633, 21.825], [2.197, 0.617, 23.578], [3.948, 1.912, 23.21], [5.92, 8.825, 18.413], [4.008, 9.683, 18.419], [2.221, 4.678, 19.947], [9.165, 3.6, 18.362], [2.704, 7.423, 13.085], [4.357, 2.729, 14.841], [5.612, 8.74, 16.39], [7.808, 4.606, 14.809], [7.122, 5.11, 17.536], [9.33, 8.824, 18.455], [5.394, 8.795, 12.803], [8.181, 1.003, 14.86], [5.512, 7.184, 19.526], [1.381, 2.831, 13.249], [2.889, 1.604, 13.812], [0.024, 0.058, 15.298], [7.187, 3.777, 12.954], [5.277, 3.909, 13.339], [7.494, 2.573, 18.13], [8.042, 5.383, 12.045], [9.305, 5.529, 13.897], [2.645, 3.915, 15.786], [3.451, 0.019, 14.838], [3.259, 1.088, 11.912], [0.311, 0.624, 11.514], [7.758, 7.741, 18.582], [2.735, 5.94, 10.288]]}, "structure_after_r2SCAN": {"cell_angstrom": [10.5, 10.5, 29.0], "elements": "O O O O O O Si O O O O Si O Si O O O O O O Si Si O O O Si O O Si Si O O Si O O O Si Si O O O Si O Si O Si O O O O O Si Si Si O O Si Si O Si O Si O Si O O O Si O O O Si O Hf Hf O O Hf O Hf Hf O O Hf O O Hf O O O O O Hf Hf Hf O O O O O O Hf O Hf O O O Hf O Hf O Hf Hf Hf O O Hf O O O O O O Hf O O O O O O O O Hf O O O Hf Hf O O Hf Hf O O Mg Mg Mg O O O Mg Mg O O Mg O O Mg O O O Mg O Mg Mg Mg O Mg", "tags": "011100101001001010101011100101000010110010110100011001110010010011011101122211221122222221111111222122221222111221111121211112221121122121222111111111111111111111111111", "positions_angstrom": [[5.513, 0.102, 5.67], [9.755, 0.706, 9.976], [7.912, 8.126, 11.71], [6.444, 6.783, 10.201], [1.048, 9.253, 6.433], [4.401, 6.578, 8.558], [4.322, 3.455, 9.772], [0.268, 1.223, 5.628], [5.051, 0.247, 12.251], [9.171, 1.807, 7.615], [7.974, 6.078, 5.5], [6.736, 4.977, 15.713], [6.774, 4.021, 6.479], [9.333, 6.546, 8.242], [7.082, 2.156, 11.956], [2.059, 8.61, 8.747], [9.292, 7.569, 13.934], [5.366, 3.629, 8.56], [9.391, 10.021, 12.894], [2.837, 3.448, 9.12], [5.291, 7.625, 9.471], [8.251, 4.642, 6.279], [4.264, 4.765, 10.825], [7.062, 9.202, 13.848], [1.102, 1.962, 16.946], [6.03, 10.327, 8.684], [4.247, 4.987, 6.516], [6.467, 0.262, 10.14], [10.263, 1.562, 8.767], [2.544, 8.797, 10.317], [8.074, 7.434, 7.687], [4.642, 2.486, 6.261], [9.298, 1.867, 5.995], [9.106, 3.44, 5.557], [10.302, 1.866, 13.033], [2.879, 0.58, 6.169], [5.975, 1.238, 11.355], [4.374, 5.054, 12.497], [4.71, 0.629, 8.143], [7.489, 8.835, 5.574], [4.532, 6.649, 12.635], [4.408, 0.924, 6.553], [2.034, 7.53, 11.18], [2.076, 5.068, 14.54], [7.22, 0.104, 7.63], [1.009, 0.469, 16.341], [5.75, 8.758, 8.447], [9.016, 5.047, 7.668], [2.831, 7.26, 6.613], [1.718, 2.325, 11.241], [2.176, 10.15, 11.076], [1.318, 0.357, 6.549], [1.547, 7.996, 7.339], [1.448, 3.444, 10.081], [2.337, 10.062, 16.163], [1.257, 4.895, 10.657], [7.268, 7.373, 6.254], [4.265, 6.544, 6.936], [2.869, 4.678, 13.092], [5.257, 3.793, 6.948], [1.049, 0.831, 8.086], [7.936, 6.671, 10.951], [5.643, 7.14, 6.294], [7.098, 10.354, 6.018], [4.682, 2.17, 10.695], [4.232, 8.447, 10.437], [0.276, 7.023, 7.622], [9.552, 0.804, 13.939], [9.145, 6.636, 9.846], [0.228, 3.065, 9.139], [8.124, 0.929, 5.356], [8.472, 8.666, 13.158], [2.11, 10.143, 19.686], [0.505, 2.102, 22.927], [0.506, 7.357, 22.925], [5.758, 3.255, 23.349], [0.574, 4.728, 14.087], [5.659, 3.494, 17.971], [9.259, 8.507, 23.35], [9.256, 9.942, 21.821], [0.49, 1.079, 19.289], [9.236, 10.228, 19.691], [2.25, 8.505, 23.351], [7.505, 7.358, 22.93], [7.505, 0.853, 21.341], [4.005, 0.853, 21.338], [2.256, 4.691, 21.828], [5.756, 8.506, 23.358], [9.256, 6.064, 23.299], [2.196, 2.2, 19.331], [4.029, 2.259, 17.568], [2.485, 6.622, 14.762], [6.748, 10.547, 15.438], [4.336, 7.492, 15.495], [7.603, 1.19, 19.198], [0.338, 7.673, 18.052], [7.509, 3.579, 21.534], [4.006, 6.104, 21.343], [0.509, 6.096, 21.346], [5.786, 3.675, 15.904], [0.507, 3.57, 21.536], [4.005, 7.355, 22.93], [5.753, 0.815, 23.295], [2.254, 9.94, 21.82], [5.186, 1.046, 15.16], [0.505, 8.82, 21.527], [2.258, 6.062, 23.3], [5.757, 4.695, 21.824], [0.538, 4.62, 17.744], [3.968, 1.031, 19.218], [5.771, 6.216, 15.317], [5.755, 9.943, 21.826], [9.259, 4.693, 21.827], [7.343, 6.19, 19.174], [3.556, 7.437, 17.329], [9.179, 5.272, 19.554], [2.329, 3.561, 17.699], [5.996, 10.194, 19.745], [2.254, 3.252, 23.356], [7.382, 10.452, 17.468], [4.006, 3.578, 21.539], [9.466, 2.29, 19.327], [2.319, 7.392, 19.539], [3.916, 6.207, 19.186], [3.99, 4.815, 17.77], [9.254, 0.812, 23.294], [4.006, 8.826, 21.541], [0.505, 0.846, 21.342], [5.788, 4.851, 19.643], [5.708, 2.107, 19.476], [7.504, 6.105, 21.346], [0.365, 10.202, 17.664], [2.174, 8.823, 18.104], [9.256, 3.254, 23.354], [5.754, 6.064, 23.298], [3.885, 8.814, 13.974], [7.506, 2.109, 22.923], [0.622, 6.062, 19.179], [7.505, 8.827, 21.539], [2.254, 0.81, 23.292], [4.005, 2.105, 22.924], [5.973, 8.973, 18.179], [4.066, 9.846, 18.17], [2.274, 4.858, 19.649], [9.203, 3.779, 18.049], [2.726, 7.523, 12.997], [4.384, 2.859, 14.698], [5.667, 8.874, 16.163], [7.918, 4.697, 14.665], [7.225, 5.24, 17.316], [9.357, 8.989, 18.144], [5.413, 8.838, 12.643], [8.2, 1.182, 14.697], [5.58, 7.35, 19.297], [1.396, 2.959, 13.136], [2.902, 1.733, 13.703], [0.067, 0.243, 15.084], [7.27, 3.819, 12.877], [5.346, 4.024, 13.202], [7.538, 2.708, 17.85], [8.087, 5.464, 12.0], [9.354, 5.679, 13.741], [2.676, 4.007, 15.602], [3.53, 0.143, 14.669], [3.265, 1.153, 11.836], [0.338, 0.665, 11.466], [7.812, 7.89, 18.319], [2.683, 5.966, 10.2]]}, "run_times": ["melt and quench of 2 cells with the learned potential PET-MAD, 64 runs (168 atoms): 2,048 to 5,435 s each on 4 vCPUs (AMD EPYC, Intel Xeon).", "r²SCAN relaxation, 128 runs (168 atoms): 111 to 1,016 s each on 16 vCPUs (AMD EPYC, Intel Xeon).", "HSE06 single point, 4 runs (168 atoms): 385 to 671 s each on 16 vCPUs (AMD EPYC, Intel Xeon)."]}